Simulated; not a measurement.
{"formula": "Fr2CeF6", "space_group": "P-3m1", "property": "Bader charges", "method": {"name": "r²SCAN+U (U = 1 eV on Ce), with Bader's analysis of the density", "program": "our DFT code", "known_error": "In our tests on over 100 crystals, our DFT code's and VASP's mean charges of an element differed by 0.01 e in the median, and by about 0.3 e at most, in perchlorates, where our DFT code's match a calculation with all the electrons."}, "notes": ["A Bader charge is not an oxidation state: in a salt it's usually smaller, and in an alloy it also counts how the atoms share the space.", "Our own script averages the atoms' charges, and gives any maximum of the density on a bond between two like atoms of a non-metal or metalloid to those atoms.", "The values leave out spin–orbit coupling.", "The remaining notes are on the crystal's structure and ground state.", "Nearly all the compounds of Fr from which the hull is built are copies of like elements' compounds, so a missing competing phase is likelier than usual.", "In our tests on UO₂, CeO₂ and CeF₃, the gap in r²SCAN+U was about 1 to 3 eV too narrow (against the measured gaps in Chen and Kaltsoyannis, J. Phys. Chem. C 126, 11426, 2022; Lukens et al., Chemical Science, 2023; and Itoh et al., Journal of Luminescence, 2009).", "With spin–orbit coupling a gap in r²SCAN+U is usually too narrow, so it needn't be nearer the real one than the gap without."], "structure": {"cell": {"a": 6.726, "c": 5.036}, "sites": [["Fr", "2d", "1/3", "2/3", 0.2977], ["Ce", "1a", 0, 0, 0], ["F", "6i", 0.1575, 0.8425, 0.7708]], "relaxed_in": "r²SCAN+U (U = 1 eV on Ce)", "starting_structure": "a guess, made by putting other elements into another crystal's structure, with its cell estimated from like compounds, by learned potentials and a fit to DFT's volumes"}, "values": {"mean_charges_e": {"Fr": 0.95, "Ce": 2.62, "F": -0.75}, "mean_basin_volumes_Å3": {"Fr": 38.9, "Ce": 15.7, "F": 17.3}}, "ground_state": {"method": "r²SCAN+U", "program": "our DFT code", "energy_above_hull_meV_per_atom": 0, "magnetic_order": "none"}, "run_times": {"this_property": ["Our DFT code, r²SCAN+U single point with Bader charges (9 atoms, 243 k-points): 33 s on 4 vCPUs (Intel Xeon)."]}}